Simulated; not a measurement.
{"formula": "SrGe2O5", "space_group": "Cmce", "property": "relaxed structure and formation energy", "method": {"name": "r²SCAN", "program": "dft", "known_error": "On oxides and halides in our tests, it missed measured formation enthalpies by 0.07 eV per atom and volumes by 1% on average. Its competing phases and elements may have used any of our builds. Put on one zero, their energies agreed within 0.13 meV per atom in nine of ten, but about one magnetic run in fifty ended in another state."}, "notes": ["A learned potential took the relaxation's first steps, and DFT finished it. No distortion of lower symmetry was looked for, except any that an order of spins or orbitals brings, so the crystal may be unstable against one.", "The hull is built from a list of measured and predicted phases of these elements, in the same method. Most of those were relaxed by a learned potential and then loosely by DFT, which in a few left the potential's cell as it was.", "A label such as Ge1 counts that element's sites, in the structure's order.", "The formation energy is relative to fcc Sr (ferromagnetic in r²SCAN, unlike the real metal; the moments lower that metal by about 8 meV per Sr atom), diamond Ge and O₂ molecules.", "The gap in r²SCAN is typically 20 to 30% too narrow, by our tests."], "structure": {"cell": {"a": 5.463, "b": 9.726, "c": 13.768}, "sites": [["Sr", "8f", 0, 0.162, 0.0833], ["Ge", "8f", 0, 0.0052, 0.6365], ["Ge", "8f", 0, 0.1735, 0.8214], ["O", "8e", 0.25, 0.2501, 0.25], ["O", "8f", 0, 0.0046, 0.7623], ["O", "8f", 0, 0.1672, 0.4059], ["O", "16g", 0.2419, 0.0935, 0.9126]], "relaxed_in": "r²SCAN", "before_relaxation": {"source": "a calculated one from the Open Quantum Materials Database", "space_group": "Cmce", "cell": {"a": 5.469, "b": 9.735, "c": 13.705}, "sites": [["Sr", "8f", 0, 0.1627, 0.0823], ["Ge", "8f", 0, 0.0043, 0.636], ["Ge", "8f", 0, 0.1731, 0.8219], ["O", "8e", 0.25, 0.2483, 0.25], ["O", "8f", 0, 0.0021, 0.7632], ["O", "8f", 0, 0.1681, 0.4086], ["O", "16g", 0.2419, 0.0934, 0.9146]]}}, "values": {"formation_energy_eV_per_atom": -2.243, "energy_above_hull_meV_per_atom": 19, "cohesive_energy_eV_per_atom": 5.21, "band_gap_eV": 2.97, "gap_is_direct": true, "least_direct_gap_eV": 2.97, "density_g_per_cm3": 5.68, "volume_Å3_per_atom": 11.43, "magnetic_order": "none", "dimensions_of_bonding": 3, "is_polar": false, "nearest_neighbours_Å": {"Ge–O": 1.73, "Sr–O": 2.67}, "neighbours": {"Sr": "12 O at 2.67 to 2.95 Å [SrO₁₂ cuboctahedron]", "Ge1": "4 O (1 at 1.73 and 3 at 1.78 Å) [GeO₄ tetrahedron, angles 104 to 112°]", "Ge2": "6 O at 1.83 to 1.98 Å [GeO₆ octahedron, angles 84 to 97°]", "O1": "2 Ge at 1.84 Å (132° apart) and 2 Sr at 2.80 Å", "O2": "2 Ge at 1.73 and 1.83 Å (116° apart) and 1 Sr at 2.67 Å", "O3 and O4": "2 Ge at 1.78 to 1.98 Å (118 to 124° apart) and 3 Sr at 2.74 to 2.95 Å"}, "shortest_distances_of_other_pairs_Å": {"Ge–Ge": 3.03, "Sr–Ge": 3.26, "Sr–Sr": 3.9}, "lowest_mixture_of_other_formulas": [{"formula": "SrGe4O9", "space_group": "P321", "share_of_atoms": 0.583, "formation_energy_eV_per_atom": -2.076, "structure_is_from": "the Materials Project"}, {"formula": "SrGeO3", "space_group": "P-1", "share_of_atoms": 0.417, "formation_energy_eV_per_atom": -2.521, "structure_is_from": "the Materials Project"}], "energy_above_that_mixture_meV_per_atom": 19}, "notes_on_the_results": {"notes": ["Through its 12 O, Sr shares faces with 3 Sr and 4 Ge, edges with 4 Ge, and corners with 8 Sr and 4 Ge. Through its 4 O, Ge1 shares edges with 3 Sr, and corners with 4 Sr and 4 Ge (Ge–O–Ge 116 to 124°). Through its 6 O, Ge2 shares faces with 4 Sr, an edge with 1 Sr, and corners with 6 Ge (Ge–O–Ge 116 to 132°).", "Another structure of this formula, one built by analogy in space group P-1, lies 9 meV per atom below the crystal. That structure has a formation energy of −2.251 eV per atom and 12.0 Å³ per atom, and is listed with 16 atoms in its primitive cell. On its own mesh of k-points, that structure's gap is 3.2 eV in r²SCAN.", "No moments survive from a start with parallel spins.", "The band gap is direct, at Γ."]}, "run_times": {"relaxation_and_ground_state": ["The learned potential PET-MAD, first guess at the structure, which DFT may not use (32 atoms): 15 s on 4 vCPUs (AMD EPYC).", "r²SCAN single point, 2 runs (32 atoms): 31 s (30 k-points, spin-polarised) and 46 s (147 k-points) on 4 vCPUs (Intel Xeon).", "r²SCAN relaxation (32 atoms, 30 k-points, 7 steps): 9 s on 16 vCPUs (AMD EPYC).", "r²SCAN single point with band energies (32 atoms, 30 k-points, bands at 62 k-points): 19 s on 16 vCPUs (AMD EPYC).", "r²SCAN single point with band energies (32 atoms, 30 k-points, bands at 5 k-points): 20 s on 4 vCPUs (Intel Xeon 6975P-C).", "Together these used 15 vCPU-minutes."]}}